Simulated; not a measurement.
{"material": "amorphous SiO₂/largely crystalline HfO₂ with an oxide layer of 50% Dy and 50% Ti", "family": "dipole layers between amorphous silica and largely crystalline hafnia", "design": {"dopant": "Dy", "codopant": "Ti", "share": 50}, "added_cations_1e14_per_cm2": {"Dy": 3.63, "Ti": 3.63}, "method": "Learned potentials made this structure. NEP89 quenched the two films, and PET-MAD relaxed them, and then, with every mass set to 25 u, melted the middle of the stack at 5000 K, held it at 3200 K for 4.5 ps, cooled it to 1400 K in 9 ps and then to 100 K, and relaxed it. r²SCAN in our DFT code at 500 eV (PAW, Γ point, dipole correction) then relaxed it for up to 12 steps, towards 0.12 eV/Å. Atoms tagged 0 stayed where the potentials put them, and those tagged 2 moved as one body. The undoped stacks' and crystalline oxides' values were calculated beforehand in our DFT code, with the same PAW files. A threshold shift is the vacuum step of a blank, which is the same stack with a layer of HfO₂, less this stack's. The learned potential is poor for open 4f shells, so it melted Y in place of Dy, and only the DFT relaxation tells the two apart. There Dy is trivalent, with its 4f electrons held in the core, so their levels are left out of the gap.", "check_against_measurements": "This method missed its check: for six elements, differences between mean shifts were 0.32 V off, where 0.25 was allowed and predicting no change gives 0.44. That supports a large change's direction, and not its size. The other quantities are unchecked. Measured with Dy alone, in other stacks: about −0.25 V from a 1 nm cap, of which an unknown share reached the interface (Van Elshocht et al., Journal of Vacuum Science and Technology B 27, 209, 2009). Measured with Ti alone, in other stacks: about +0.25 V for 1 nm of its oxide (Maeng et al., Applied Physics Letters 96, 082905, 2010).", "limits": "There is no silicon channel, gate metal or fixed charge, and the layer was put at the interface by hand. The potentials have no explicit long-range electrostatics. PET-MAD's energies favour large dipoles more than r²SCAN's do, so it probably exaggerates differences between layers. The slab's free faces can set its gap. The melt's height is fixed by an assumed volume for each oxide, which the added thickness mostly repeats.", "note": "This is one small glass. Its step scatters from glass to glass by 0.6 to 1.2 V, depending on the layer, so only the mean of many is a prediction. A state's shares are as our DFT code divides it among the atoms, and another division would give other shares.", "caution": "Some of these results are doubtful; see the notes after them.", "zero_of_the_shifts": "The blank only adds HfO₂ to HfO₂, which should shift nothing, yet its vacuum step lies 0.26 ± 0.05 V from that of the stack with no layer, for an unknown cause. So the zero of these shifts is unsure by about that much, and those from the blank were mostly more negative than the measured ones. This layer's mean shift is negative from the blank and positive from the stack with no layer, so the calculation doesn't show which way it moves a threshold.", "threshold_shift_of_all_cells_V": {"mean": -0.219, "standard_error": 0.068, "cells": 127, "mean_from_the_stack_with_no_layer": 0.053}, "r2SCAN": {"vacuum_step_hafnia_less_silica_eV": -1.34, "slab_gap_eV": 3.328, "highest_filled_state_shares": {"Si": 0.02, "O": 0.95, "Hf": 0.0, "Ti": 0.02, "Dy": 0.01}, "lowest_empty_state_shares": {"Si": 0.0, "O": 0.22, "Hf": 0.04, "Ti": 0.73, "Dy": 0.01}, "threshold_shift_V": 0.092, "largest_force_left_eV_per_angstrom": 0.081, "dopants": {"Dy": {"effective_coordination_number": 5.26, "oxygen_bond_angstrom": 2.268, "share_of_its_oxygens_on_Si": 0.72, "share_of_its_oxygens_on_Hf": 0.17}, "Ti": {"effective_coordination_number": 4.7, "oxygen_bond_angstrom": 1.896, "share_of_its_oxygens_on_Si": 0.35, "share_of_its_oxygens_on_Hf": 0.53}}, "Si_O_Si_bridges": 40, "oxygens_on_one_Si": 16, "O_O_bonds": 0}, "structure_from_the_learned_potentials": {"cell_angstrom": [10.5, 10.5, 29.0], "elements": "Si O O O O O O Si O Si O O Si O Si Si O O O O O O O Si O Si Si Si O Si O O Si O Si O O O Si Si O O O O O O Si Si O O O O O O Si Si O O O O O Si Si O O O O Si O Si O Si Hf O O Hf O O Hf Hf Hf O O Hf O O Hf O O O O O O Hf Hf O O Hf O O O O O O O O Hf O O Hf O O Hf Hf O O Hf O O O O O O Hf O Hf O O O Hf O O O Hf Hf Hf Hf O O O O O Hf Hf O O O Ti Ti O O O O Ti Dy Ti O Dy Dy O O O O O O Dy", "tags": "1110101010101110100110010101011000111110100101100001110011010011010000012111122211122211212122121112111211122212212212112221211112122121212122221111111111111111111111", "positions_angstrom": [[10.152, 4.596, 13.237], [0.818, 10.07, 11.084], [3.223, 2.966, 14.188], [4.388, 4.452, 6.09], [1.554, 7.554, 11.602], [7.135, 4.186, 6.023], [4.728, 4.08, 10.652], [8.097, 5.47, 6.399], [9.114, 3.368, 13.318], [2.338, 1.19, 5.835], [6.084, 1.699, 9.849], [5.652, 2.505, 7.468], [5.646, 7.348, 9.666], [7.047, 6.52, 9.897], [1.805, 3.269, 14.983], [0.326, 8.301, 8.46], [8.883, 0.724, 11.094], [5.387, 7.601, 8.068], [7.51, 8.94, 7.001], [10.198, 0.242, 13.314], [1.484, 8.558, 14.018], [2.685, 3.723, 7.803], [7.8, 0.941, 7.592], [1.326, 3.725, 10.821], [9.202, 10.196, 5.446], [6.381, 0.106, 14.07], [0.176, 9.542, 5.777], [3.708, 5.346, 11.037], [9.549, 5.746, 5.698], [4.694, 2.471, 10.432], [9.279, 8.686, 12.196], [5.148, 8.707, 5.806], [6.307, 1.23, 8.239], [0.181, 9.492, 7.392], [1.92, 8.908, 10.765], [9.624, 6.137, 13.351], [9.664, 8.108, 9.512], [4.334, 6.592, 10.241], [7.364, 5.079, 9.159], [5.132, 10.328, 6.062], [9.425, 2.548, 19.054], [1.743, 5.409, 5.862], [5.978, 4.854, 8.304], [2.298, 4.918, 10.337], [0.517, 6.892, 7.669], [3.505, 1.917, 9.508], [3.167, 2.094, 12.832], [0.481, 6.482, 6.095], [0.49, 7.967, 5.31], [2.345, 2.781, 5.377], [3.814, 0.568, 5.517], [5.77, 8.639, 10.658], [3.395, 9.524, 11.075], [0.092, 4.529, 11.568], [2.765, 4.144, 6.232], [6.256, 7.944, 6.737], [7.814, 4.026, 10.265], [4.319, 8.107, 13.034], [8.501, 5.274, 7.974], [4.564, 2.013, 11.986], [6.557, 0.323, 5.4], [7.849, 10.387, 6.33], [4.766, 9.133, 11.848], [1.774, 8.585, 9.187], [1.267, 0.123, 5.205], [1.018, 2.769, 9.535], [5.297, 0.058, 7.688], [2.272, 2.344, 8.548], [1.971, 1.234, 7.418], [5.749, 4.013, 6.914], [7.004, 6.656, 6.119], [9.864, 10.185, 11.801], [9.988, 2.149, 23.36], [4.63, 5.432, 17.721], [9.925, 0.17, 19.862], [3.648, 7.249, 17.484], [8.139, 0.347, 16.682], [3.59, 3.898, 23.786], [2.148, 7.396, 22.265], [4.738, 5.646, 23.352], [3.21, 4.043, 18.112], [7.207, 7.317, 20.107], [4.707, 7.421, 19.373], [9.986, 5.648, 23.368], [5.988, 5.647, 21.768], [6.03, 0.396, 23.734], [0.712, 1.851, 19.652], [4.537, 3.91, 19.777], [8.838, 7.399, 23.795], [0.896, 1.937, 14.876], [8.842, 0.405, 23.794], [7.058, 0.496, 20.188], [8.839, 3.897, 23.79], [4.737, 9.143, 23.358], [0.888, 9.092, 19.724], [0.738, 9.141, 21.783], [1.984, 0.344, 20.193], [8.287, 3.96, 18.1], [8.743, 3.387, 16.341], [0.781, 3.9, 23.733], [9.992, 7.459, 19.959], [6.942, 2.236, 18.211], [2.644, 9.118, 17.911], [3.266, 9.145, 21.971], [9.753, 5.443, 18.426], [3.355, 7.058, 15.456], [8.632, 7.297, 18.47], [8.517, 2.149, 21.971], [0.782, 0.398, 23.733], [7.403, 7.398, 22.261], [0.004, 8.78, 17.909], [3.59, 7.396, 23.785], [9.989, 9.147, 23.37], [5.834, 5.6, 19.562], [8.516, 9.15, 21.984], [3.262, 5.646, 21.969], [8.377, 0.74, 18.692], [0.744, 2.147, 21.777], [7.124, 3.995, 20.088], [4.802, 0.18, 19.139], [0.736, 5.651, 21.781], [3.269, 2.145, 21.976], [6.031, 3.903, 23.733], [5.554, 2.131, 19.595], [3.59, 0.394, 23.789], [5.891, 9.036, 19.612], [1.675, 3.811, 19.742], [4.086, 2.147, 17.852], [1.997, 7.45, 20.21], [7.404, 0.399, 22.266], [5.34, 8.876, 17.263], [8.515, 5.649, 21.98], [6.03, 7.393, 23.729], [0.811, 5.856, 19.636], [7.401, 3.899, 22.261], [4.158, 0.196, 17.089], [4.737, 2.146, 23.365], [0.934, 1.073, 17.797], [5.991, 2.153, 21.782], [7.244, 5.771, 18.083], [0.78, 7.398, 23.742], [5.991, 9.142, 21.776], [2.152, 3.896, 22.26], [2.153, 0.395, 22.262], [5.592, 10.231, 12.705], [5.536, 0.223, 15.497], [7.412, 9.37, 14.512], [7.133, 9.301, 16.448], [1.098, 10.005, 16.98], [10.458, 9.99, 15.573], [0.958, 4.456, 14.19], [8.314, 7.88, 16.39], [2.027, 2.783, 11.91], [2.94, 7.202, 13.682], [7.827, 2.391, 11.73], [1.421, 10.426, 14.212], [3.419, 5.664, 12.606], [9.159, 1.745, 15.05], [9.986, 6.872, 11.173], [7.6, 9.195, 18.46], [2.586, 0.01, 15.812], [2.728, 0.588, 13.157], [7.265, 1.414, 13.737], [2.175, 5.979, 18.133], [2.179, 3.734, 16.459], [9.495, 8.303, 14.37]]}, "structure_after_r2SCAN": {"cell_angstrom": [10.5, 10.5, 29.0], "elements": "Si O O O O O O Si O Si O O Si O Si Si O O O O O O O Si O Si Si Si O Si O O Si O Si O O O Si Si O O O O O O Si Si O O O O O O Si Si O O O O O Si Si O O O O Si O Si O Si Hf O O Hf O O Hf Hf Hf O O Hf O O Hf O O O O O O Hf Hf O O Hf O O O O O O O O Hf O O Hf O O Hf Hf O O Hf O O O O O O Hf O Hf O O O Hf O O O Hf Hf Hf Hf O O O O O Hf Hf O O O Ti Ti O O O O Ti Dy Ti O Dy Dy O O O O O O Dy", "tags": "1110101010101110100110010101011000111110100101100001110011010011010000012111122211122211212122121112111211122212212212112221211112122121212122221111111111111111111111", "positions_angstrom": [[10.14, 4.384, 13.212], [0.805, 9.908, 11.104], [3.205, 2.744, 14.155], [4.388, 4.452, 6.09], [1.518, 7.366, 11.457], [7.135, 4.186, 6.023], [4.79, 3.985, 10.684], [8.097, 5.47, 6.399], [9.112, 3.143, 13.26], [2.338, 1.19, 5.835], [6.098, 1.643, 9.849], [5.652, 2.505, 7.468], [5.648, 7.26, 9.651], [7.058, 6.447, 9.907], [1.772, 2.984, 14.94], [0.326, 8.301, 8.46], [8.845, 0.537, 11.065], [5.387, 7.601, 8.068], [7.51, 8.94, 7.001], [10.134, -0.026, 13.279], [1.442, 8.293, 13.925], [2.685, 3.723, 7.803], [7.8, 0.941, 7.592], [1.336, 3.578, 10.824], [9.202, 10.196, 5.446], [6.378, -0.122, 14.038], [0.176, 9.542, 5.777], [3.73, 5.224, 11.015], [9.549, 5.746, 5.698], [4.704, 2.391, 10.433], [9.24, 8.458, 12.126], [5.148, 8.707, 5.806], [6.307, 1.23, 8.239], [0.181, 9.492, 7.392], [1.908, 8.767, 10.719], [9.632, 5.928, 13.313], [9.689, 8.093, 9.529], [4.342, 6.471, 10.209], [7.376, 5.016, 9.159], [5.132, 10.328, 6.062], [9.472, 2.14, 18.928], [1.743, 5.409, 5.862], [5.978, 4.854, 8.304], [2.336, 4.741, 10.332], [0.517, 6.892, 7.669], [3.512, 1.897, 9.488], [3.149, 1.889, 12.79], [0.481, 6.482, 6.095], [0.49, 7.967, 5.31], [2.345, 2.781, 5.377], [3.814, 0.568, 5.517], [5.769, 8.52, 10.67], [3.38, 9.368, 11.05], [0.108, 4.37, 11.561], [2.765, 4.144, 6.232], [6.256, 7.944, 6.737], [7.838, 3.937, 10.236], [4.288, 7.942, 13.015], [8.501, 5.274, 7.974], [4.549, 1.863, 11.956], [6.557, 0.323, 5.4], [7.849, 10.387, 6.33], [4.732, 8.976, 11.84], [1.798, 8.573, 9.123], [1.267, 0.123, 5.205], [0.99, 2.687, 9.508], [5.297, 0.058, 7.688], [2.272, 2.344, 8.548], [1.971, 1.234, 7.418], [5.749, 4.013, 6.914], [7.004, 6.656, 6.119], [9.812, 9.964, 11.745], [10.008, 1.725, 23.252], [4.649, 5.038, 17.616], [9.954, -0.24, 19.745], [3.668, 6.855, 17.42], [8.157, -0.017, 16.597], [3.61, 3.474, 23.678], [2.167, 6.973, 22.156], [4.758, 5.222, 23.244], [3.24, 3.652, 18.042], [7.24, 6.912, 19.998], [4.744, 7.02, 19.281], [10.006, 5.225, 23.26], [6.008, 5.223, 21.66], [6.05, -0.028, 23.626], [0.744, 1.439, 19.55], [4.575, 3.516, 19.688], [8.858, 6.976, 23.687], [0.898, 1.632, 14.782], [8.861, -0.019, 23.686], [7.083, 0.083, 20.083], [8.859, 3.473, 23.682], [4.756, 8.72, 23.25], [0.917, 8.686, 19.609], [0.757, 8.718, 21.675], [2.013, -0.075, 20.093], [8.326, 3.567, 17.999], [8.789, 3.04, 16.244], [0.801, 3.476, 23.625], [10.012, 7.058, 19.84], [6.97, 1.846, 18.117], [2.676, 8.728, 17.815], [3.285, 8.721, 21.862], [9.779, 5.05, 18.317], [3.322, 6.773, 15.403], [8.66, 6.898, 18.352], [8.537, 1.726, 21.863], [0.801, -0.025, 23.625], [7.423, 6.975, 22.153], [0.042, 8.349, 17.777], [3.609, 6.973, 23.677], [10.008, 8.724, 23.262], [5.868, 5.195, 19.458], [8.536, 8.727, 21.876], [3.282, 5.223, 21.861], [8.4, 0.348, 18.595], [0.764, 1.724, 21.669], [7.159, 3.588, 19.986], [4.837, -0.225, 19.039], [0.756, 5.228, 21.673], [3.288, 1.722, 21.868], [6.05, 3.48, 23.625], [5.583, 1.732, 19.496], [3.61, -0.029, 23.681], [5.924, 8.635, 19.516], [1.708, 3.401, 19.652], [4.098, 1.757, 17.78], [2.015, 7.041, 20.101], [7.424, -0.024, 22.158], [5.356, 8.495, 17.151], [8.535, 5.226, 21.872], [6.049, 6.969, 23.621], [0.829, 5.448, 19.531], [7.421, 3.476, 22.153], [4.148, -0.188, 17.018], [4.756, 1.723, 23.257], [1.009, 0.646, 17.716], [6.01, 1.729, 21.674], [7.269, 5.37, 17.974], [0.8, 6.975, 23.634], [6.01, 8.719, 21.668], [2.172, 3.473, 22.152], [2.173, -0.028, 22.154], [5.54, 10.084, 12.692], [5.533, -0.057, 15.458], [7.397, 9.113, 14.42], [7.132, 8.937, 16.364], [1.124, 9.598, 16.861], [10.449, 9.71, 15.497], [0.926, 4.191, 14.186], [8.302, 7.523, 16.262], [2.0, 2.581, 11.884], [2.913, 7.002, 13.652], [7.814, 2.228, 11.698], [1.399, 10.188, 14.117], [3.411, 5.502, 12.58], [9.154, 1.396, 14.969], [9.952, 6.686, 11.087], [7.621, 8.799, 18.353], [2.592, -0.352, 15.702], [2.72, 0.377, 13.1], [7.265, 1.186, 13.706], [2.2, 5.587, 18.046], [2.127, 3.362, 16.44], [9.473, 8.047, 14.289]]}, "notes_on_the_results": {"known_limit": "Where our DFT code holds a lanthanide's 4f shell in the core, it uses pslibrary's PAW files with an added f projector. That projector was set by agreement with VASP, so a repeat in VASP isn't wholly independent. "}, "run_times": ["melt and quench of 2 cells with the learned potential PET-MAD, 64 runs (166 atoms): 2,446 to 5,198 s each on 4 vCPUs (AMD EPYC, Intel Xeon).", "r²SCAN relaxation in our DFT code, 127 runs (166 atoms): 114 to 1,018 s each on 16 vCPUs (AMD EPYC, Intel Xeon).", "HSE06 single point in our DFT code, 4 runs (166 atoms): 541 to 1,932 s each on 16 vCPUs (AMD EPYC, Intel Xeon)."]}